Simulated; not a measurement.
{"formula": "V2Pd9Au", "space_group": "P4/mmm", "property": "electric field gradients and quadrupole couplings", "method": {"name": "r²SCAN", "program": "our DFT code", "known_error": "These runs use our DFT code's usual PAW data, as the ground state did."}, "notes": ["The gradients are for atoms at rest. Vzz is the tensor's principal value of largest size. A coupling is the size of eQVzz/h, for the isotope's tabulated quadrupole moment Q (Stone, IAEA, INDC(NDS)-0833, 2021). A site's number counts its element's sites in the structure's order.", "Spin–orbit coupling is left out, which can move the gradients at and beside Au. In our tests it moved some heavy elements' by next to nothing, and Bi's in Bi₂Se₃ by over half.", "The gradients are those of the magnetic state, whose order, uneven filling of the orbitals or slight distortion can give a site a gradient or an asymmetry that the structure's symmetry forbids. Where it makes a site's atoms differ, the largest is given. An NQR line leaves out the hyperfine field of that order, which would split it.", "The remaining notes are on the crystal's structure and ground state.", "r²SCAN can give a metal moments that are too large, or that the real one lacks, and can choose the wrong order."], "caution": "Some of these results are doubtful; see the notes after them.", "values": {"sites": {"V": {"Vzz_1e21_V_per_m2": -1.22, "asymmetry": 0.0, "isotope": "51V", "quadrupole_coupling_size_MHz": 1.53, "highest_NQR_line_MHz": 0.329}, "Pd1": {"Vzz_1e21_V_per_m2": 1.13, "asymmetry": 0.0, "isotope": "105Pd", "quadrupole_coupling_size_MHz": 18.0, "highest_NQR_line_MHz": 5.41}, "Pd2": {"Vzz_1e21_V_per_m2": -5.7, "asymmetry": 0.33, "isotope": "105Pd", "quadrupole_coupling_size_MHz": 91.0, "highest_NQR_line_MHz": 26.8}, "Pd3": {"Vzz_1e21_V_per_m2": -6.79, "asymmetry": 0.0, "isotope": "105Pd", "quadrupole_coupling_size_MHz": 108, "highest_NQR_line_MHz": 32.5}, "Pd4": {"Vzz_1e21_V_per_m2": -4.26, "asymmetry": 0.66, "isotope": "105Pd", "quadrupole_coupling_size_MHz": 67.9, "highest_NQR_line_MHz": 19.0}, "Au": {"Vzz_1e21_V_per_m2": 4.74, "asymmetry": 0.0, "Vzz_axis": "along c", "isotope": "197Au", "quadrupole_coupling_size_MHz": 62.7, "highest_NQR_line_MHz": 31.3}}}, "structure": {"cell": {"a": 3.886, "c": 11.806}, "sites": [["V", "2g", 0, 0, 0.33], ["Pd", "1c", 0.5, 0.5, 0], ["Pd", "2e", 0, 0.5, 0.5], ["Pd", "2h", 0.5, 0.5, 0.3392], ["Pd", "4i", 0, 0.5, 0.1776], ["Au", "1a", 0, 0, 0]], "relaxed_in": "r²SCAN", "starting_structure": "a calculated one from the Alexandria database"}, "ground_state": {"method": "r²SCAN", "program": "our DFT code", "energy_above_hull_meV_per_atom": 0, "magnetic_order": "antiferromagnetic"}, "notes_on_the_results": {"notes": ["By Löwdin's projections in our DFT code, Au's d orbitals hold 9.71 electrons, and dxy + dx²−y² − (dxz + dyz)/2 − dz² is −0.01, with z along the axis of Vzz. These counts move charge from anions to cations, so they compare only between sites with like neighbours, and to about 0.03 electron. A positive imbalance makes Vzz more positive, but uneven p orbitals, which aren't counted, often outweigh it.", "The gradient at Pd1, Pd2, Pd3 and Pd4 is what is left of large parts that cancel. In our repeats of gradients over 0.3 × 10²¹ V/m² that passed our other checks, our DFT code's and VASP's sizes differed by over a quarter at 3 of 36 sites of Pd.", "The gradient at Au is less sure than the known error says. Those of linear gold(I) were 11 to 38% too small, and those of square-planar gold(III) up to 1.9 mm/s off, most of all where the measured one is near zero.", "At V, Pd1, Pd2, Pd3 and Pd4, a coarser mesh of k-points may change the gradient by up to a quarter, or by 0.04 × 10²¹ V/m² where it is small."]}, "run_times": {"this_property": ["Our DFT code, r²SCAN single point with electric field gradients (24 atoms, 512 k-points, spin-polarised): 4.7 min on 16 vCPUs (Intel Xeon).", "Our DFT code, r²SCAN single point with electric field gradients on a coarser k-mesh as a check (24 atoms, 294 k-points, spin-polarised): 1.8 min on 16 vCPUs (Intel Xeon).", "Our DFT code, r²SCAN single point (24 atoms, 294 k-points, spin-polarised): 2.4 min on 16 vCPUs (AMD EPYC).", "Together these used 2.4 vCPU-hours."]}}